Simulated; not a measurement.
{"formula": "Ba3Cr2ZrO9", "space_group": "C2", "property": "refractive index and optical absorption", "method": {"name": "r²SCAN+U by independent particles, moved to HSE06's gap, without excitons, local fields, phonons or spin–orbit coupling", "program": "dft", "known_error": "We have no test on magnets, and in our tests on 54 other crystals with direct gaps over 1.2 eV, it missed the refractive index measured below the gap by 3% on average."}, "notes": ["The onsets share the error of HSE06's gap. In our tests on 44 magnetic insulators of 3d metals, HSE06 missed the measured gap, mostly an edge of absorption, by 0.7 eV on average, and was usually too wide.", "The remaining notes are on the crystal's structure and ground state.", "r²SCAN+U can choose the wrong magnetic order, or give one to a crystal that really has none.", "With a U, an order of the d orbitals can distort a crystal far more than it really does."], "caution": "Some of these results are doubtful; see the notes after them.", "structure": {"cell": {"a": 9.778, "b": 5.708, "c": 6.96, "beta": 90.84}, "sites": [["Ba", "2a", 0, 0, 0], ["Ba", "4c", 0.1672, 0.4998, 0.6738], ["Cr", "4c", 0.1652, 0.4937, 0.1616], ["Zr", "2b", 0, 0.9998, 0.5], ["O", "2a", 0, 0.5063, 0], ["O", "4c", 0.0844, 0.2565, 0.3252], ["O", "4c", 0.0855, 0.7391, 0.3239], ["O", "4c", 0.177, 0.0025, 0.676], ["O", "4c", 0.2454, 0.2657, 0.0071]], "relaxed_in": "r²SCAN+U (U = 1 eV on Cr)", "starting_structure": "a calculated one from the Alexandria database"}, "values": {"refractive_index_at_long_wavelengths": 2.35, "electronic_permittivity": 5.52, "refractive_index_at_589_nm": 2.59, "refractive_index_at_589_nm_by_polarisation": {"at 37° from c": 2.43, "along b": 2.44, "at 38° from a": 2.88}, "birefringence_at_long_wavelengths": 0.198, "birefringence_at_589_nm": 0.448, "abbe_number": null, "onset_of_direct_absorption_at_1_per_μm_eV": 2.56, "onset_above_band_gap_eV": 0.26, "onset_of_direct_absorption_at_10_per_μm_eV": 2.61, "direct_absorption_at_589_nm_per_μm": 0, "efficiency_of_an_ideal_solar_cell_0.5_μm_thick_by_direct_absorption_percent": 12.3}, "ground_state": {"method": "r²SCAN+U", "program": "dft", "energy_above_hull_meV_per_atom": 67, "magnetic_order": "antiferromagnetic"}, "notes_on_the_results": {"notes": ["Every transition is moved up by 1.57 eV, which makes the least direct gap 2.33 eV, as in HSE06. The band gap in HSE06 is 2.30 eV, and without phonons nothing is absorbed between the two.", "The transition across r²SCAN+U's least direct gap is forbidden or nearly so: its Kane energy 2|p|²/m is under 0.01 eV. The first transition at that point whose mean Kane energy is 1 eV or more lies 2.94 eV higher.", "Some polarisation reaches 1 per μm at 2.42 eV, and at 2.61 eV all of them do, a spread of 0.19 eV. The first polarisation lies at 34° from a and the last at 39° from c, 83° apart. In between, the strongest absorption falls back to 1.1 per μm, at 2.52 eV.", "Up to 9 eV, the mean ε₂, smoothed by 0.1 eV, has 5 peaks, of which the lowest in energy and the most prominent are 5.8 at 2.7 eV, 2.7 at 3.6 eV, 5.0 at 5.5 eV and 5.5 at 7.9 eV.", "The mean index rises by 0.6903 from 656 to 486 nm, for an Abbe number of 2.3, which doesn't count, since the crystal absorbs at or near those wavelengths.", "Sunlight (AM1.5G) offers 8.9 mA/cm² above the band gap of 2.30 eV, of which a film 500 nm thick on a mirror, with no reflection at its front, absorbs 6.7. With only the radiative loss of a perfect absorber with that gap, a film's efficiency would be 12.3%. That is as uncertain as the absorption near the edge.", "The shift exceeds the gap that it corrects, so the strength of the absorption near the edge is uncertain. Where that absorption is strong, the index is uncertain too, even at long wavelengths. In a magnet one shift for all transitions is crude, and those within an ion's own shell, which colour many such crystals, are missing.", "The remaining notes are on the crystal's structure and ground state.", "The crystal's relaxation began in space group P-3m1 with 15 atoms in the primitive cell, and didn't keep that symmetry.", "In our tests on oxides of tetravalent or pentavalent Cr, so narrow a gap in r²SCAN with a U was typically a quarter of HSE06's. So it may be several times too narrow, though the only one that we could set against measurement was too wide."]}, "run_times": {"this_property": ["HSE06 single point with band energies (30 atoms, 30 k-points, bands at 6 k-points, spin-polarised): 3.3 min on 16 vCPUs (AMD EPYC).", "r²SCAN+U single point with independent-particle optics (30 atoms, 128 k-points, 270 bands, k·p interpolation between the k-points, spin-polarised): 4.3 min on 16 vCPUs (AMD EPYC).", "r²SCAN+U single point with independent-particle optics (30 atoms, 128 k-points, 1 k-point for the optics, 98 empty bands, spin-polarised): 88 s on 16 vCPUs (AMD EPYC).", "Together these used 2.4 vCPU-hours."]}}